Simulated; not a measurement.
{"formula": "Sc3Sb2O2", "space_group": "C2/m", "property": "electric field gradients and quadrupole couplings", "method": {"name": "r²SCAN", "program": "dft", "known_error": "In our tests on 74 crystals, 83 quadrupole couplings of various elements lay typically 10% from the measured ones, and within 25% four times in five, though small ones can be far off."}, "notes": ["The gradients are for atoms at rest. Vzz is the tensor's principal value of largest size. A coupling is the size of eQVzz/h, for the isotope's tabulated quadrupole moment Q (Stone, IAEA, INDC(NDS)-0833, 2021). A site's number counts its element's sites in the structure's order.", "Spin–orbit coupling is left out, which can move the gradients at and beside Sb. In our tests it moved some heavy elements' by next to nothing, and Bi's in Bi₂Se₃ by over half."], "caution": "Some of these results are doubtful; see the notes after them.", "values": {"sites": {"Sc1": {"Vzz_1e21_V_per_m2": -5.75, "asymmetry": 0.31, "isotope": "45Sc", "quadrupole_coupling_size_MHz": 30.6, "highest_NQR_line_MHz": 6.49}, "Sc2": {"Vzz_1e21_V_per_m2": 3.45, "asymmetry": 0.81, "isotope": "45Sc", "quadrupole_coupling_size_MHz": 18.4, "highest_NQR_line_MHz": 3.66}, "Sb": {"Vzz_1e21_V_per_m2": 27.3, "asymmetry": 0.48, "Vzz_axis": "along b", "isotope": "121Sb", "quadrupole_coupling_size_MHz": 358, "highest_NQR_line_MHz": 103}, "O": {"Vzz_1e21_V_per_m2": -1.01, "asymmetry": 0.67, "isotope": "17O", "quadrupole_coupling_size_MHz": 0.624, "highest_NQR_line_MHz": 0.174}}}, "structure": {"cell": {"a": 11.558, "b": 3.559, "c": 6.947, "beta": 107.51}, "sites": [["Sc", "2a", 0, 0, 0], ["Sc", "4i", 0.3046, 0, 0.2013], ["Sb", "4i", 0.3854, 0, 0.6583], ["O", "4i", 0.1614, 0, 0.9207]], "relaxed_in": "r²SCAN", "starting_structure": "a calculated one from the Alexandria database"}, "ground_state": {"method": "r²SCAN", "program": "dft", "energy_above_hull_meV_per_atom": 98, "magnetic_order": "none"}, "notes_on_the_results": {"notes": ["By Löwdin's projections, Sb's p orbital along the axis of Vzz holds 1.10 electrons, and the two across it 1.39 each on average. These counts move charge from anions to cations, so they compare only between sites with like neighbours, and to about 0.03 electron. In our tests such counts followed large changes of a gradient, but not always those of about 10%.", "At Sc1, Sc2 and O, a coarser mesh of k-points may change the gradient by up to a quarter, or by 0.04 × 10²¹ V/m² where it is small.", "Where the asymmetry is near 1, Vzz's sign and axis say little."]}, "run_times": {"this_property": ["r²SCAN single point with electric field gradients, 2 runs (7 atoms): 21 s (1,470 k-points) and 53 s (3,159 k-points) on 16 vCPUs (Intel Xeon).", "r²SCAN single point (7 atoms, 800 k-points): 11 s on 16 vCPUs (AMD EPYC).", "Together these used 23 vCPU-minutes."]}}